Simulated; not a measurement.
{"formula": "Ni(NO3)2·2H2O", "space_group": "P2_1/c", "property": "one free layer's structure and bands, and the energy to peel it off the crystal", "method": {"name": "r²SCAN+U+rVV10 (U = 2.4 eV on Ni), with HSE06 for the gap that is marked so", "program": "dft", "known_error": "Layers with moments or a Hubbard U are all but untested against measurement, and in our tests of r²SCAN+rVV10 on others its exfoliation energies lay within the wide scatter of measurements for three crystals and 35% under the one measurement for a fourth, the gaps of 11 monolayers were on average a fifth narrower than tunnelling spectra give on a substrate (which itself narrows them), and the ionisation energies of three dichalcogenides were within 0.15 eV of the usual values on a substrate, so that with the narrow gaps their affinities came out 0.4 to 0.6 eV too large, while wide-gap BN's ionisation energy was 1.5 eV too small. Those tests were all without HSE06."}, "notes": ["The layers touch through hydrogen atoms and may be held by hydrogen bonds, which hold none of the crystals in our tests.", "The layer's gap and levels depend on the Hubbard U, and on the program: in our tests on three such layers, two programs' gaps differed by 0.03 to 0.5 eV.", "The layer's values leave out spin–orbit coupling.", "The free layer keeps the order of spins that it has within the crystal, and no other was tried.", "The shortest contact between the crystal's layers is H–O.", "The layer was relaxed with about 14 Å of vacuum between its images, keeping its symmetry, and wasn't tested for distortions or unstable vibrations. Its cell is converged to about 0.3% by its stress, with any steps made between relaxations in fixed cells.", "The space group and the ground state are the bulk crystal's, as are the sizes of the errors in the later notes, though their warnings about the method hold for the layer too.", "The remaining notes are on the crystal's structure and ground state.", "In our tests on oxides of divalent Mn or Ni, the gap in r²SCAN with a U was mostly too narrow, by up to 1.8 eV.", "r²SCAN+U+rVV10 can choose the wrong magnetic order, or give one to a crystal that really has none."], "caution": "Some of these results are doubtful; see the notes after them.", "values": {"exfoliation_energy_meV_per_Å2": 31.8, "exfoliation_energy_meV_per_atom": 51, "exfoliation_energy_without_relaxing_the_layer_meV_per_Å2": 40.3, "layer_band_gap_eV": 3.62, "layer_gap_is_direct": true, "layer_least_direct_gap_within_one_spin_eV": 3.84, "layer_valence_top_at": "Γ", "layer_conduction_bottom_at": "Γ", "layer_band_gap_hse06_eV": 5.03, "layer_ionisation_energy_eV": 7.34, "layer_electron_affinity_eV": 3.73, "layer_magnetic_order": "ferromagnetic", "layer_net_moment_μB_per_formula_unit": 2.0, "layer_thickness_between_outermost_nuclei_Å": 4.95, "layer_strain_when_freed_percent": {"least": -2.8, "greatest": 0.9}, "layer_spacing_in_the_crystal_Å": 5.61, "shortest_contact_between_layers_Å": 1.91}, "structure": {"free_layer": {"layer_group_in_its_standard_setting": "p2_1/b11", "cell": {"a": 5.868, "b": 8.092, "gamma": 90.0}, "columns": ["element", "x", "y", "height_Å", "moment_within_its_sphere_μB"], "atoms": [["Ni", 0.0, 0.0, 0.0, 1.71], ["Ni", 0.5, 0.5, 0.0, 1.71], ["N", 0.6533, 0.2001, -1.457, 0.0], ["N", 0.8467, 0.7001, -1.457, 0.0], ["N", 0.1533, 0.2999, 1.457, 0.0], ["N", 0.3467, 0.7999, 1.457, 0.0], ["H", 0.1655, 0.9248, -2.167, 0.0], ["H", 0.3345, 0.4248, -2.167, 0.0], ["H", 0.1653, 0.3868, -1.032, 0.0], ["H", 0.3347, 0.8868, -1.032, 0.0], ["H", 0.6653, 0.1132, 1.032, 0.0], ["H", 0.8347, 0.6132, 1.032, 0.0], ["H", 0.6655, 0.5752, 2.167, 0.0], ["H", 0.8345, 0.0752, 2.167, 0.0], ["O", 0.574, 0.2584, -2.475, 0.0], ["O", 0.926, 0.7584, -2.475, 0.0], ["O", 0.7149, 0.577, -1.502, 0.03], ["O", 0.7851, 0.077, -1.502, 0.03], ["O", 0.2472, 0.977, -1.433, 0.02], ["O", 0.2528, 0.477, -1.433, 0.02], ["O", 0.6056, 0.2597, -0.299, 0.03], ["O", 0.8944, 0.7597, -0.299, 0.03], ["O", 0.1056, 0.2403, 0.299, 0.03], ["O", 0.3944, 0.7403, 0.299, 0.03], ["O", 0.7472, 0.523, 1.433, 0.02], ["O", 0.7528, 0.023, 1.433, 0.02], ["O", 0.2149, 0.923, 1.502, 0.03], ["O", 0.2851, 0.423, 1.502, 0.03], ["O", 0.074, 0.2416, 2.475, 0.0], ["O", 0.426, 0.7416, 2.475, 0.0]], "relaxed_in": "r²SCAN+U+rVV10 (U = 2.4 eV on Ni)"}, "bulk_crystal": {"cell": {"a": 5.606, "b": 5.816, "c": 8.325, "beta": 90.64}, "sites": [["Ni", "2a", 0, 0, 0], ["N", "4e", 0.2499, 0.1533, 0.2984], ["H", "4e", 0.2178, 0.6678, 0.1127], ["H", "4e", 0.4114, 0.7154, 0.512], ["O", "4e", 0.0468, 0.1182, 0.235], ["O", "4e", 0.2429, 0.7571, 0.51], ["O", "4e", 0.2593, 0.2284, 0.9272], ["O", "4e", 0.4323, 0.0774, 0.2406]], "relaxed_in": "r²SCAN+U+rVV10 (U = 2.4 eV on Ni)", "starting_structure": "a calculated one from the Materials Project"}}, "ground_state": {"method": "r²SCAN+U+rVV10", "program": "dft", "energy_above_hull_meV_per_atom": 0, "magnetic_order": "ferromagnetic", "kind_of_order_is_decided_in_this_method": false}, "notes_on_the_results": {"notes": ["The layer changes its shape when it's freed, with atoms moving by up to 0.6 Å.", "The edges of the layer's gap belong to opposite spins.", "Where the edges lie is less sure than the gap, since other valleys may come close.", "In HSE06, by the DFT code, at the same positions and without spin–orbit coupling, the layer's gap is 5.03 eV. The nitrate ion also absorbs light near 4.1 eV, by an excitation within the ion, which a band gap leaves out (in water at 303 nm: Holliman et al., 2017, Sci. Rep. 7, 11105). The crystal's gap in HSE06 is 4.98 eV.", "The remaining notes are on the crystal's structure and ground state.", "The magnetic order is undecided, since the lowest states are too close to rank with confidence.", "The gap depends on the order: in r²SCAN+U+rVV10 and on the same k-points, another state, with opposed spins and no net moment, has a gap that is 0.10 eV wider."]}, "run_times": {"this_property": ["r²SCAN+U+rVV10 single point, 16 runs (30 atoms, spin-polarised): from 11 s to 26 s (both of those: 60 k-points) on 16 vCPUs (AMD EPYC), summing to 4.2 min.", "r²SCAN+U+rVV10 relaxation in a fixed cell, 9 runs (30 atoms, spin-polarised): from 17 s (12 k-points, cell with vacuum, 4 steps) to 55 s (60 k-points, 10 steps) on 16 vCPUs (AMD EPYC), summing to 4.8 min.", "r²SCAN+U+rVV10 single point with band energies, 2 runs (30 atoms, 12 k-points, spin-polarised, cell with vacuum): 25 s (bands at 22 k-points) and 56 s (bands at 58 k-points) on 16 vCPUs (AMD EPYC).", "HSE06 single point with band energies (30 atoms, 8 k-points, bands at 1 k-point, spin-polarised, cell with vacuum): 85 s on 32 vCPUs (AMD EPYC).", "HSE06 single point with band energies (30 atoms, 24 k-points, bands at 1 k-point, spin-polarised): 48 s on 16 vCPUs (AMD EPYC).", "Together these used 3.8 vCPU-hours."]}}